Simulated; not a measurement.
{"formula": "Tl3PbCd2F9", "space_group": "P-3m1", "property": "Bader charges", "method": {"name": "r²SCAN, with Bader's analysis of the density", "program": "our DFT code", "known_error": "In our tests on over 100 crystals, our DFT code's and VASP's mean charges of an element differed by 0.01 e in the median, and by about 0.3 e at most, in perchlorates, where our DFT code's match a calculation with all the electrons."}, "notes": ["A Bader charge is not an oxidation state: in a salt it's usually smaller, and in an alloy it also counts how the atoms share the space.", "Our own script averages the atoms' charges, and gives any maximum of the density on a bond between two like atoms of a non-metal or metalloid to those atoms.", "The values leave out spin–orbit coupling.", "The remaining notes are on the crystal's structure and ground state.", "Without spin–orbit coupling, the gap in r²SCAN of a halide of Tl or Pb is typically about 10% too narrow.", "With spin–orbit coupling a gap in r²SCAN is usually too narrow, so it needn't be nearer the real one than the gap without."], "values": {"mean_charges_e": {"Tl": 0.88, "Pb": 1.61, "Cd": 1.48, "F": -0.8}, "mean_basin_volumes_Å3": {"Tl": 30.5, "Pb": 21.7, "Cd": 13.8, "F": 15.6}}, "structure": {"cell": {"a": 6.296, "c": 8.206}, "sites": [["Tl", "1a", 0, 0, 0], ["Tl", "2d", "1/3", "2/3", 0.2665], ["Pb", "1b", 0, 0, 0.5], ["Cd", "2d", "1/3", "2/3", 0.8359], ["F", "3e", 0.5, 0, 0], ["F", "6i", 0.1629, 0.8371, 0.6989]], "relaxed_in": "r²SCAN", "starting_structure": "a calculated one from the Alexandria database"}, "ground_state": {"method": "r²SCAN", "program": "our DFT code", "energy_above_hull_meV_per_atom": 40, "magnetic_order": "none"}, "run_times": {"this_property": ["Our DFT code, r²SCAN single point with Bader charges (15 atoms, 144 k-points): 23 s on 4 vCPUs (Intel Xeon)."]}}